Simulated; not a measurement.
{"formula": "Cs2KLiSe2", "space_group": "Ibam", "property": "refractive index and optical absorption", "method": {"name": "r²SCAN+rVV10 by independent particles, moved to HSE06's gap, without excitons, local fields, phonons or spin–orbit coupling", "program": "dft", "known_error": "In our tests on 54 crystals with direct gaps over 1.2 eV, it missed the refractive index measured below the gap by 3% on average, while Abbe numbers were about a quarter too high, and absorption near the edge was often only half the measured."}, "notes": ["The onsets share the error of HSE06's gap. In our tests on 150 semiconductors to which it gave 1 to 4 eV, HSE06 missed the measured gap by 0.3 eV on average, and was up to about 1 eV too narrow in ionic ones.", "The remaining notes are on the crystal's structure and ground state.", "The gap in r²SCAN+rVV10 is typically 20 to 30% too narrow, by our tests."], "caution": "Some of these results are doubtful; see the notes after them.", "structure": {"cell": {"a": 7.369, "b": 15.651, "c": 6.997}, "sites": [["Cs", "8j", 0.2416, 0.3265, 0], ["K", "4a", 0, 0, 0.25], ["Li", "4b", 0.5, 0, 0.25], ["Se", "8j", 0.2058, 0.5957, 0]], "relaxed_in": "r²SCAN+rVV10", "starting_structure": "a calculated one from the Alexandria database"}, "values": {"refractive_index_at_long_wavelengths": 1.98, "electronic_permittivity": 3.94, "refractive_index_at_589_nm": 2.08, "refractive_index_at_589_nm_by_polarisation": {"along a": 2.09, "along b": 2.08, "along c": 2.07}, "birefringence_at_long_wavelengths": 0.016, "birefringence_at_589_nm": 0.024, "abbe_number": 13, "onset_of_direct_absorption_at_1_per_μm_eV": 3.32, "onset_above_band_gap_eV": 0.18, "onset_of_direct_absorption_at_10_per_μm_eV": 3.85, "direct_absorption_at_589_nm_per_μm": 0, "efficiency_of_an_ideal_solar_cell_0.5_μm_thick_by_direct_absorption_percent": 2.0}, "ground_state": {"method": "r²SCAN+rVV10", "program": "dft", "energy_above_hull_meV_per_atom": 45, "magnetic_order": "none"}, "notes_on_the_results": {"notes": ["Every transition is moved up by 0.43 eV, which makes the least direct gap 3.27 eV, as in HSE06. The band gap in HSE06 is 3.14 eV, and without phonons nothing is absorbed between the two.", "The transition across r²SCAN+rVV10's least direct gap, at Γ, is allowed: its Kane energy 2|p|²/m is 1.69 eV, as a mean over polarisations (0.00 along a, 0.00 along b and 5.1 along c). That is summed over the 2 transitions within about 0.03 eV of the lowest. Another strong transition lies only 0.07 eV higher, and isn't counted.", "Some polarisation reaches 1 per μm at 3.29 eV, and at 3.38 eV all of them do, a spread of 0.09 eV. By axis, it is first reached at 3.31 eV along a, 3.38 eV along b and 3.29 eV along c.", "Up to 10 eV, the mean ε₂, smoothed by 0.1 eV, has peaks of 3.6 at 4.6 eV and 6.9 at 5.7 eV.", "Sunlight (AM1.5G) offers 1.2 mA/cm² above the band gap of 3.14 eV, of which a film 500 nm thick on a mirror, with no reflection at its front, absorbs 0.8 by direct transitions. With only the radiative loss of a perfect absorber with that gap, a film's efficiency would be 2.0%.", "Spin–orbit coupling, which is left out, narrows the band gap by 0.08 eV, and may move the onsets by as much."]}, "run_times": {"this_property": ["HSE06 single point with band energies (12 atoms, 32 k-points, bands at 4 k-points): 25 s on 16 vCPUs (Intel Xeon).", "r²SCAN+rVV10 single point with independent-particle optics (12 atoms, 48 k-points, 132 bands, k·p interpolation between the k-points): 76 s on 4 vCPUs (Intel Xeon).", "r²SCAN+rVV10 single point with independent-particle optics (12 atoms, 48 k-points, 1 k-point for the optics, 29 empty bands): 61 s on 4 vCPUs (Intel Xeon).", "Together these used 16 vCPU-minutes."]}}